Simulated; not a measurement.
{"formula": "BaAl2Te4", "space_group": "P4/nbm", "property": "surface energy and band edges", "of": {"face": "(2 1 0)", "termination": "BaTe (out of BaAl2Te2), with Te at 1.28 Å, Al2Te (out of BaAl2Te2) at 1.91 Å and Te at 2.56 Å beneath it as cut"}, "method": {"name": "r²SCAN+rVV10 on a slab, with HSE06 for the band edges that are marked so", "program": "dft", "known_error": "In our tests on ten faces, ionisation energies were on average 0.4 eV off in HSE06 and 0.8 in r²SCAN, and up to 1.1 and 1.7 too low (MgO), and seven faces' affinities 0.3 and 0.4 eV off on average, and up to 0.9 and 1.2; the surface energy is untested."}, "notes": ["The cut isn't flat, but goes round some atoms.", "The cut breaks 9.4 Ba–Te (3.60 Å) bonds per nm², for the two new faces together.", "The slab is bare and stoichiometric. A learned potential (PET-OMat) chose its cut and starting positions, from which r²SCAN+rVV10 relaxed it, with its middle held. A reconstruction may have been missed.", "The remaining notes are on the crystal's structure and ground state.", "The gap in r²SCAN+rVV10 is typically 20 to 30% too narrow, by our tests.", "With spin–orbit coupling a gap in r²SCAN+rVV10 is usually too narrow, so it needn't be nearer the real one than the gap without."], "values": {"surface_energy_J_per_m2": 0.44, "ionisation_energy_eV": 4.53, "electron_affinity_eV": 2.6, "ionisation_energy_hse06_eV": 4.71, "electron_affinity_hse06_eV": 2.46, "gap_at_face_eV": 1.93, "tensile_surface_stress_averaged_over_directions_N_per_m": 0.2, "outer_atoms_move_out_from_slab_middle_A": {"Te": 0.02, "Ba": -0.56}}, "structure": {"origin_choice": 2, "cell": {"a": 8.551, "c": 6.709}, "sites": [["Ba", "2a", 0.25, 0.25, 0], ["Al", "2c", 0.75, 0.25, 0], ["Al", "2d", 0.75, 0.25, 0.5], ["Te", "8m", 0.0821, 0.9179, 0.2513]], "relaxed_in": "r²SCAN+rVV10", "starting_structure": "a measured one from the Crystallography Open Database", "slab": {"atoms": 70, "thickness_A": 19.1, "surface_cell": {"a": 6.71, "b": 19.12, "gamma": 90.0}}}, "ground_state": {"method": "r²SCAN+rVV10", "program": "dft", "energy_above_hull_meV_per_atom": 0, "magnetic_order": "none"}, "notes_on_the_results": {"notes": ["The values leave out spin–orbit coupling, which takes the crystal's gap from 1.93 to 1.69 eV, and can move both band edges."]}, "run_times": {"this_property": ["The learned potential PET-OMat, first guess at the structure, which DFT may not use (14 atoms): 12 s on 4 vCPUs (AMD EPYC).", "The learned potential PET-OMat, screening and relaxations of candidate slabs, 3 runs (at most 128 atoms): from 42 s (1 face) to 7.6 min (12 faces) on 16 vCPUs, summing to 9.3 min.", "r²SCAN+rVV10 relaxation in a fixed cell, 7 runs (cell with vacuum): from 26 s (42 atoms, 3 k-points, 5 steps) to 97 s (84 atoms, 4 k-points, 4 steps) on 16 vCPUs (AMD EPYC), summing to 6.5 min.", "r²SCAN+rVV10 single point, 8 runs (cell with vacuum): from 15 s (28 atoms, 9 k-points) to 77 s (70 atoms, 6 k-points) on 16 vCPUs (AMD EPYC), summing to 5.8 min.", "r²SCAN+rVV10 single point, 5 runs: from 7 s (14 atoms, 3×3×3 k-mesh) to 45 s (56 atoms, 1 k-point, cell with vacuum) on 4 vCPUs (AMD EPYC), summing to 2.0 min.", "r²SCAN+rVV10 single point with band energies, 3 runs (cell with vacuum): from 56 s (42 atoms, 9 k-points, bands at 20 k-points) to 3.5 min (84 atoms, 4 k-points, bands at 12 k-points) on 16 vCPUs (AMD EPYC), summing to 6.9 min.", "r²SCAN+rVV10 single point with band energies, 2 runs (14 atoms, bands at 1 k-point): 8 s (36 k-points) and 8 s (3×3×3 k-mesh) on 4 vCPUs (AMD EPYC).", "HSE06 single point with band energies (14 atoms, 36 k-points, bands at 1 k-point): 29 s on 16 vCPUs (AMD EPYC).", "HSE06 single point, 3 runs (cell with vacuum): from 4.8 min (56 atoms, 1 k-point) to 16 min (42 atoms, 2 k-points) on 16 vCPUs (AMD EPYC), summing to 31 min.", "Together these used 16 vCPU-hours.", "These runs were for 4 cuts of its faces together."]}}